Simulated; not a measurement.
{"formula": "Sc2CSb", "space_group": "P6_3/mmc", "property": "orbital make-up of the electronic states", "method": {"name": "r²SCAN, with Löwdin's projections of the states", "program": "our DFT code", "known_error": "In our tests on 61 crystals, our DFT code and VASP agreed within 0.05 eV on a centre and 1 point on a share nine times in ten, but another choice of orbitals often changes a share by 10 to 60% of itself, and typically moves a centre by 0.1 eV, or by 0.3 for an early metal's d and 0.7 for a metal's p."}, "notes": ["Our DFT code projects the states on free atoms' orbitals, made orthogonal by Löwdin's method, and our own script averages over energy, so counts and shares are approximate.", "A shell's centre is the mean energy of the middle 80% of its filled states, over all its element's atoms, and its marks are the means around their 10% and 90% points. Its count includes its share of the bonds, so a formally empty shell has one too.", "Energies are from the Fermi level, and states are counted down to −17 eV. A shell may have gaps between its marks, so its centre is a mean and needn't be a level. Weight in a distant band can pull a mark far out, and the centre too.", "Densities of states are of both spins, and are converged to about 5%, except beside narrow peaks and in dips. Those at the Fermi level are averaged over about 0.1 eV, so beside a steep edge they take in its tail.", "The rest of the states lies in shells that aren't named, such as most elements' outer s, or in no orbital, as between the atoms. Most metals' empty p shells aren't projected on, so their neighbours' counts and shares take in part of that weight.", "The d shell of Sc is wide enough to take in part of the neighbours' states, so its weight in the filled states and at the Fermi level can be too high.", "These states are calculated without spin–orbit coupling, which would split Sb 5p."], "structure": {"cell": {"a": 3.42, "c": 14.209}, "sites": [["Sc", "4f", "1/3", "2/3", 0.5841], ["C", "2a", 0, 0, 0], ["Sb", "2c", "1/3", "2/3", 0.25]], "relaxed_in": "r²SCAN", "starting_structure": "a calculated one, made by putting other elements into a structure from the Materials Project or the Crystallography Open Database and relaxing it with the learned potential PET-OMat"}, "values": {"filled_shells": {"Sc 3d": {"electrons_per_atom": 1.8, "centre_eV": null, "lower_mark_eV": null, "upper_mark_eV": -0.8}, "C 2p": {"electrons_per_atom": 3.5, "centre_eV": -2.24, "lower_mark_eV": -3.6, "upper_mark_eV": -1.6}, "Sb 5s": {"electrons_per_atom": 1.7, "centre_eV": -9.68, "lower_mark_eV": -11.5, "upper_mark_eV": -5.9}, "Sb 5p": {"electrons_per_atom": 3.6, "centre_eV": -3.15, "lower_mark_eV": null, "upper_mark_eV": -1.1}}, "states_at_the_fermi_level_per_eV_per_atom": 0.27, "mean_states_per_eV_per_atom_in_ranges_from_the_fermi_level": {"−1.5 to 0 eV": 0.2, "−0.3 to 0 eV": 0.3, "0 to 0.3 eV": 0.26, "0 to 1.5 eV": 0.46}, "shares_at_the_fermi_level_percent": {"Sc 3d": 69, "Sb 5p": 24, "C 2p": 1, "Sb 5s": 1, "the rest": 4}, "states_at_the_fermi_level_per_eV_per_atom_of_its_element": {"Sc 3d": 0.36, "C 2p": 0.014, "Sb 5s": 0.011, "Sb 5p": 0.26}}, "ground_state": {"method": "r²SCAN", "program": "our DFT code", "energy_above_hull_meV_per_atom": 5, "magnetic_order": "none"}, "notes_on_the_results": {"notes": ["Part of Sc 3d lies far down, among the s bands, which pull its lower mark down to −7.8 eV, and can pull its centre too, which comes out at −2.57 eV, so neither is given as a value.", "Part of Sb 5p lies far down, among the s bands, which pull its lower mark down to −5.8 eV, so that isn't given as a value.", "Within 1.5 eV of the Fermi level the density of states, per eV and atom and averaged over about 0.1 eV, is highest (0.77) at +0.75 eV. It stays above half of that from +0.38 to +1.23 eV. Within 1.5 eV of the Fermi level it is lowest (0.15) at −0.90 eV."]}, "run_times": {"this_property": ["Our DFT code, r²SCAN single point with density of states (8 atoms, 432 k-points, 2,420-point k-mesh for the density of states): 26 s on 4 vCPUs (AMD EPYC)."]}}